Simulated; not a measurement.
{"formula": "ZnNi4O5", "space_group": "Immm", "property": "electronic permittivity and Born charges", "method": {"name": "HSE06 perturbation theory, with the ions held, on the structure from r²SCAN+U (U = 2.4 eV on Ni), in its magnetic order and averaged over that order's domains", "program": "dft", "known_error": "In our tests of HSE06 on 15 magnetic insulators, beside four in which it gave no value or didn't finish, the electronic permittivity was typically 6% from the measured one, and no crystal's mean error was much over 10%, except in two compounds of Eu, whose values were 20 and 51% too high."}, "notes": ["The indices and the reflectance, at normal incidence, hold well below the gap and above the vibrations, and the polarisability is by Clausius and Mossotti's relation. A single permittivity is a mean over directions, and the single index and the reflectance follow from the mean electronic permittivity. The principal indices are listed lowest first, and the birefringence is their spread.", "Tensors have x along a and y in the plane of a and b, and a Born tensor is that of the atom at its site's listed position, with a row for each direction of the field. An element's sites are numbered in the structure's order.", "The structure's stability wasn't tested in HSE06.", "The remaining notes are on the crystal's structure and ground state.", "In our tests on oxides of divalent Mn or Ni, the gap in r²SCAN with a U was mostly too narrow, by up to 1.8 eV.", "r²SCAN+U can choose the wrong magnetic order, or give one to a crystal that really has none."], "caution": "Some of these results are doubtful; see the notes after them.", "structure": {"cell": {"a": 2.974, "b": 4.195, "c": 14.848}, "sites": [["Zn", "2a", 0, 0, 0], ["Ni", "4i", 0, 0, 0.2008], ["Ni", "4i", 0, 0, 0.3994], ["O", "2d", 0.5, 0, 0.5], ["O", "4j", 0.5, 0, 0.102], ["O", "4j", 0.5, 0, 0.3003]], "relaxed_in": "r²SCAN+U (U = 2.4 eV on Ni)", "starting_structure": "a calculated one from the Materials Project"}, "values": {"electronic_permittivity": 4.94, "refractive_index": 2.22, "principal_refractive_indices": [2.218, 2.221, 2.23], "birefringence": 0.012, "reflectance_below_the_gap": 0.144, "electronic_polarisability_Å3_per_formula_unit": 12.6, "electronic_permittivity_tensor": [[4.92, 0, 0], [0, 4.97, 0], [0, 0, 4.93]], "born_charges_e": [{"site": "Zn", "mean": 2.48, "tensor": [[2.41, 0, 0], [0, 2.44, 0], [0, 0, 2.58]]}, {"site": "Ni1", "mean": 2.17, "tensor": [[2.19, 0, 0], [0, 2.2, 0], [0, 0, 2.14]]}, {"site": "Ni2", "mean": 2.18, "tensor": [[2.17, 0, 0], [0, 2.16, 0], [0, 0, 2.21]]}, {"site": "O1", "mean": -2.27, "tensor": [[-2.32, 0, 0], [0, -2.08, 0], [0, 0, -2.42]]}, {"site": "O2", "mean": -2.27, "tensor": [[-2.21, 0, 0], [0, -2.33, 0], [0, 0, -2.27]]}, {"site": "O3", "mean": -2.18, "tensor": [[-2.19, 0, 0], [0, -2.21, 0], [0, 0, -2.15]]}]}, "ground_state": {"method": "r²SCAN+U", "program": "dft", "energy_above_hull_meV_per_atom": 24, "magnetic_order": "antiferromagnetic"}, "notes_on_the_results": {"notes": ["Those differ slightly, which adds to the error of any difference between the runs, and can by itself fail a check.", "The field's k-mesh was a little too coarse. So HSE06's response is corrected by half of the change that PBEsol+U shows from that mesh to a converged one, since HSE06's electronic permittivity changed by about that share in our tests. Uncorrected, the mean electronic permittivity is 4.91."]}, "run_times": {"this_property": ["HSE06 single point (20 atoms, 24 k-points, spin-polarised): 61 s on 16 vCPUs (Intel Xeon).", "HSE06 DFPT permittivity and Born charges with their ground state (20 atoms, 24 k-points, spin-polarised): 36 min on 16 vCPUs (AMD EPYC).", "PBEsol+U single point (20 atoms, 60 k-points, spin-polarised): 19 s on 4 vCPUs (AMD EPYC).", "PBEsol+U single point (20 atoms, 225 k-points, spin-polarised): 13 s on 16 vCPUs (AMD EPYC).", "PBEsol+U single point with band energies, 2 runs (20 atoms, 225 k-points, spin-polarised): 13 s (bands at 10 k-points) and 21 s (bands at 114 k-points) on 16 vCPUs (AMD EPYC).", "PBEsol+U DFPT permittivity and Born charges with their ground state (20 atoms, 24 k-points, spin-polarised): 1.8 min on 16 vCPUs (AMD EPYC).", "PBEsol+U DFPT permittivity and Born charges with their ground state (20 atoms, 96 k-points, further k-points of its own for the field's response, spin-polarised): 58 s on 16 vCPUs (AMD EPYC).", "Together these used 11 vCPU-hours."]}}